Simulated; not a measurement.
{"formula": "TiV5C6", "space_group": "C2/m", "property": "orbital make-up of the electronic states", "method": {"name": "r²SCAN, with Löwdin's projections of the states", "program": "our DFT code", "known_error": "In our tests on 61 crystals, our DFT code and VASP agreed within 0.05 eV on a centre and 1 point on a share nine times in ten, but another choice of orbitals often changes a share by 10 to 60% of itself, and typically moves a centre by 0.1 eV, or by 0.3 for an early metal's d and 0.7 for a metal's p."}, "notes": ["Our DFT code projects the states on free atoms' orbitals, made orthogonal by Löwdin's method, and our own script averages over energy, so counts and shares are approximate.", "A shell's centre is the mean energy of the middle 80% of its filled states, over all its element's atoms, and its marks are the means around their 10% and 90% points. Its count includes its share of the bonds, so a formally empty shell has one too.", "Energies are from the Fermi level, and states are counted down to −17 eV. A shell may have gaps between its marks, so its centre is a mean and needn't be a level. Weight in a distant band can pull a mark far out, and the centre too.", "Densities of states are of both spins, and are converged to about 5%, except beside narrow peaks and in dips. Those at the Fermi level are averaged over about 0.1 eV, so beside a steep edge they take in its tail.", "The rest of the states lies in shells that aren't named, such as most elements' outer s, or in no orbital, as between the atoms. Most metals' empty p shells aren't projected on, so their neighbours' counts and shares take in part of that weight."], "values": {"filled_shells": {"Ti 3d": {"electrons_per_atom": 2.8, "centre_eV": null, "lower_mark_eV": null, "upper_mark_eV": -1.3}, "V 3d": {"electrons_per_atom": 3.7, "centre_eV": -3.76, "lower_mark_eV": null, "upper_mark_eV": -0.5}, "C 2p": {"electrons_per_atom": 3.3, "centre_eV": -4.41, "lower_mark_eV": -6.3, "upper_mark_eV": -2.0}}, "states_at_the_fermi_level_per_eV_per_atom": 0.51, "mean_states_per_eV_per_atom_in_ranges_from_the_fermi_level": {"−1.5 to 0 eV": 0.29, "−0.3 to 0 eV": 0.46, "0 to 0.3 eV": 0.51, "0 to 1.5 eV": 0.88}, "shares_at_the_fermi_level_percent": {"V 3d": 77, "C 2p": 14, "Ti 3d": 6, "the rest": 2}, "states_at_the_fermi_level_per_eV_per_atom_of_its_element": {"Ti 3d": 0.4, "V 3d": 0.95, "C 2p": 0.14}}, "structure": {"cell": {"a": 5.111, "b": 8.851, "c": 5.111, "beta": 109.48}, "sites": [["Ti", "2a", 0, 0, 0], ["V", "2d", 0, 0.5, 0.5], ["V", "4g", 0, 0.3337, 0], ["V", "4h", 0, 0.166, 0.5], ["C", "4i", 0.2534, 0, 0.7491], ["C", "8j", 0.2469, 0.3316, 0.7459]], "relaxed_in": "r²SCAN", "starting_structure": "a calculated one from the Alexandria database"}, "ground_state": {"method": "r²SCAN", "program": "our DFT code", "energy_above_hull_meV_per_atom": 60, "magnetic_order": "none"}, "notes_on_the_results": {"notes": ["Part of Ti 3d lies far down, among the s bands, which pull its lower mark down to −9.8 eV, and can pull its centre too, which comes out at −4.21 eV, so neither is given as a value.", "Part of V 3d lies far down, among the s bands, which pull its lower mark down to −8.4 eV, so that isn't given as a value.", "Within 1.5 eV of the Fermi level the density of states, per eV and atom and averaged over about 0.1 eV, is highest (1.37) at +1.25 eV. Within 1.5 eV of the Fermi level it is lowest (0.13) at the lower end of that range."]}, "run_times": {"this_property": ["Our DFT code, r²SCAN single point with density of states (12 atoms, 648 k-points, 3,584-point k-mesh for the density of states): 47 s on 16 vCPUs (AMD EPYC)."]}}